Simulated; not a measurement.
{"title": "Diffusion of Cu through θ-TaN, by Ta vacancies", "series": ["Cu in conducting nitrides, on a metal's site", "Guests in θ-TaN, on the Ta site"], "method": "Plane-wave PAW DFT in our DFT code, in a neutral periodic cell of the ideal crystal, of fixed size, at 0 K, with no zero-point energy or spin–orbit coupling. The learned potential PET-MAD-S 1.6 proposed starting structures, and gives none of the values. r²SCAN relaxed them with quicker settings: a 2×2×2 k-mesh, a smearing of 0.2 eV, coarser grids, larger cores for a host's late metals, and plane waves that fade out around 390 eV. r²SCAN's energies are single points at those structures, on a 6×6×6 mesh (interpolated from a coarser one) with that cutoff at 510 eV and a search for lower electronic and magnetic states, and are extrapolated from a smearing of 0.1 eV to none. PBEsol, RPBE and optB86b-vdW gave single points on the coarse mesh, with spin only where r²SCAN has moments and with those structures stretched to each one's own lattice, and take r²SCAN's correction for the mesh. This case's routes are from a second and harder search, with starts from two learned potentials, which found a lower path or form than the usual one. Tantalum has 13 valence electrons. ", "search": "The potential found 11 forms and tried 56 paths between them. r²SCAN then made 16 relaxations, screened the saddles that could matter by single points, and made 5 climbing-image elastic bands, from bent starts. No saddle's vibrations were calculated. The search allows one vacancy, within 5.2 Å of the guest, and at most one host atom on a wrong site, so it leaves out clusters of vacancies. This is diffusion through the perfect lattice, while in a real film grain boundaries are often much faster.", "definitions": "The migration barrier is the highest saddle of the lowest path found on which the guest can travel without end, over the defect's lowest form. The pair has to travel as a whole, so the vacancy must also get round the guest, or leave it and come back. A binding energy is positive where the two attract. The activation energies are the highest saddle over the lone guest on its site, with and without the cost of making the vacancy, and hold at low temperature while few guests are paired. But where a vacancy costs less than the binding energy, most guests on these sites are paired in equilibrium, so the one with equilibrium vacancies counts from the pair, and equals the migration barrier. Clusters aren't allowed for. A guest that prefers another sort of site has to pay that difference too. A removed host atom goes to a reservoir at either of two limits. Each is where the host meets that pure element (body-centred cubic Ta; N₂ gas) or, if that comes first, where the other element's vacancies cost nothing. Each method has its own limits, which are named as in r²SCAN. These are outer bounds, which ignore antisites, the host's other compounds and any that the guest would form. A relaxation volume is by how much the defect would swell the crystal at a fixed shape (which the bulk modulus also assumes), and directions are on the conventional cell's three axes.", "known_errors": "Against measurements, the main method's activation energies with equilibrium vacancies, taken at a pure element's chemical potential or midway between the two and not at these records' narrower limits, were 51% off on average (2.25 eV, and at worst 101% too high, for Mo in MoSi₂) for 10 cases in TiC, ZrC, NbC, NiAl, MoSi₂, TiSi₂, CoSi₂ and TiN, and 9 were too high. That misses our mark for the values. The other functionals erred alike. The cell's size and the search's limits explain a part. The rest, which wasn't tested, is probably that real samples are off stoichiometry, and diffuse by clusters of defects or along boundaries. So diffusion in a real film may be many decades faster. The barrier wasn't checked apart from the other terms. In tests, a final mesh 1.6 times as dense moved 9 barriers by 0.01 eV on average (0.4% of their size, and 0.03 eV at most), and 21 vacancies' formation energies by 0.03 eV on average (1.4% of their size, and 0.13 eV at most). Cells of twice the size moved 14 barriers by 0.09 eV on average (3.0% of their size, and 0.39 eV at most), and 12 vacancies' formation energies by 0.07 eV on average (2.3% of their size, and 0.29 eV at most). VASP in our DFT code's place moved 7 barriers by 0.01 eV on average (0.3% of their size, and 0.02 eV at most), and 4 vacancies' formation energies by 0.01 eV on average (0.3% of their size, and 0.02 eV at most). The search can miss a lower path or form. Of 53 routes that a test searched again, twice as hard and with other potentials, 4 ended with a saddle or a resting form over 0.1 eV lower, and 2 with one that much higher, by up to 23% of the barrier. Binding energies are less sure in proportion. The denser mesh moved 7 of them by 0.03 eV on average (9% of their size, and 0.06 eV at most), and the larger cells moved 10 by 0.04 eV (10%, and 0.14 eV at most).", "host": {"name": "θ-TaN", "structure": "WC type", "space_group": "P-6m2 (187)", "r²SCAN lattice constants, Å": [2.936, 2.936, 2.885], "r²SCAN bulk modulus, GPa": 357, "supercell": "128 sites, at least 11.54 Å from their images", "formation energy, eV per atom": {"r²SCAN": -1.33, "PBEsol": -1.33, "RPBE": -0.94, "optB86b-vdW": -1.33}, "r²SCAN mean Bader charges, e": {"Ta": 1.66, "N": -1.66}, "r²SCAN chemical potentials, in eV from the pure elements'": {"Ta-rich": {"Ta": 0.0, "N": -2.65}, "N-rich": {"Ta": -2.65, "N": 0.0}}}, "values": {"migration barrier, eV": {"r²SCAN": 2.97, "PBEsol": 3.11, "RPBE": 2.9, "optB86b-vdW": 3.05}, "vacancy's formation energy, eV": {"against pure Ta": {"r²SCAN": 3.66, "PBEsol": 3.68, "RPBE": 3.01, "optB86b-vdW": 3.66}, "Ta-rich": {"r²SCAN": 3.66, "PBEsol": 3.68, "RPBE": 3.01, "optB86b-vdW": 3.66}, "N-rich": {"r²SCAN": 1.0, "PBEsol": 1.01, "RPBE": 1.12, "optB86b-vdW": 0.99}}, "activation energy with equilibrium vacancies, eV": {"Ta-rich": {"r²SCAN": 5.91, "PBEsol": 6.22, "RPBE": 5.27, "optB86b-vdW": 6.12}, "N-rich": {"r²SCAN": 3.26, "PBEsol": 3.55, "RPBE": 3.39, "optB86b-vdW": 3.45}}, "binding energy of the lowest pair, eV": {"r²SCAN": 0.72, "PBEsol": 0.57, "RPBE": 0.64, "optB86b-vdW": 0.59}, "activation energy at a fixed concentration of vacancies, eV": {"r²SCAN": 2.25, "PBEsol": 2.54, "RPBE": 2.26, "optB86b-vdW": 2.46}, "r²SCAN binding energy of a pair 5.09 Å apart, partly with the quicker settings, eV": -0.13, "the path's highest hop that moves the guest": {"in which": "the guest moves 3.03 Å", "its top over the lowest pair, eV": {"r²SCAN": 1.05, "PBEsol": 1.08, "RPBE": 1.03, "optB86b-vdW": 1.06}}, "directions": "That barrier is for travel within the (0 0 1) plane or any equivalent. A vacancy that goes further than 5.2 Å from the guest wasn't tried, and might open more directions at that barrier.", "migration barrier in all three dimensions (an upper bound), eV": {"r²SCAN": 4.55, "PBEsol": 4.37, "RPBE": 4.2, "optB86b-vdW": 4.34}, "agreement": "r²SCAN, PBEsol, RPBE and optB86b-vdW put the migration barrier from 2.90 to 3.11 eV, a spread of 7% of r²SCAN's value."}, "rates": {"about": "Each is log₁₀ of a rate in s⁻¹, as ν exp(−E/kT) with that functional's energy. ν is 3.4 THz, the frequency in a sine-shaped well of the limiting hop's r²SCAN height, length and mass. That leaves out the entropy and the number of equivalent hops, which can add two or more decades, and an error of 0.1 eV is 0.75 decades at 400 °C.", "one pair's passages over the highest saddle": {"100 °C": {"r²SCAN": -27.6, "PBEsol": -29.5, "RPBE": -26.6, "optB86b-vdW": -28.7}, "400 °C": {"r²SCAN": -9.7, "PBEsol": -10.7, "RPBE": -9.2, "optB86b-vdW": -10.3}, "800 °C": {"r²SCAN": -1.4, "PBEsol": -2.1, "RPBE": -1.1, "optB86b-vdW": -1.8}}}, "the lowest form, in r²SCAN": {"form": "The guest is on a site of Ta, 0.07 Å from its centre. Empty site: Ta (3.0 Å from the guest).", "guest's nearest atoms' distances, Å": {"N": [2.28, 2.28, 2.31, 2.31, 2.35, 2.35], "Ta": [2.77, 2.81, 2.81, 2.85, 2.87, 2.93]}, "guest's Bader charge, e": 0.52, "guest's Bader volume, Å³": 10.7, "guest's moment, μB": 0.0, "relaxation volume, Å³": -6.0, "atoms around the guest (x y z from it, Å)": "N -0.02 1.73 -1.48; N -0.02 1.73 1.48; N 1.50 -0.87 -1.52; N 1.50 -0.87 1.52; N -1.56 -0.97 -1.47; N -1.56 -0.97 1.47; Ta 2.76 -0.16 0.00; Ta -0.02 -0.07 -2.81; Ta -0.02 -0.07 2.81; Ta 1.43 2.47 0.00; Ta -1.46 2.48 0.00; Ta -2.93 -0.10 0.00; Ta -1.46 -2.61 0.00"}, "the highest saddle, in r²SCAN": {"on a hop in which": "an atom of Ta moves 2.62 Å", "that atom's nearest atoms' distances, Å": {"N": [1.94, 1.94, 2.5, 2.5, 2.5, 2.5]}, "guest's nearest atoms' distances, Å": {"N": [2.27, 2.27, 2.27, 2.27, 2.37, 2.37], "Ta": [2.81, 2.81, 2.84, 2.84, 2.9, 2.93, 2.93]}, "guest's Bader charge, e": 0.53, "guest's Bader volume, Å³": 10.8, "guest's moment, μB": 0.03, "relaxation volume, Å³": -3.0, "atoms around the guest (x y z from it, Å)": "N -1.43 -0.96 1.47; N 0.12 1.72 1.47; N -1.43 -0.96 -1.48; N 0.12 1.72 -1.48; N 1.53 -0.88 1.57; N 1.53 -0.89 -1.58; Ta -2.81 -0.09 0.00; Ta -1.33 2.48 0.00; Ta 0.09 -0.05 2.84; Ta 0.09 -0.06 -2.84; Ta 2.51 -1.45 0.00; Ta 1.60 2.45 0.00; Ta -1.33 -2.61 0.00"}, "path": {"about": "Energies here are r²SCAN's with the quicker settings, over form A, which is the lowest with the final ones. These hops can be repeated without end, and each round advances the guest by 2.54 Å along [1 -1 0] on average.", "forms": {"A": {"energy, eV": 0.0, "form": "The guest is on a site of Ta, 0.07 Å from its centre. Empty site: Ta (3.0 Å from the guest)."}, "B": {"energy, eV": 2.04, "form": "The guest is on a site of Ta, 0.53 Å from its centre. Empty or shared sites: Ta (3.4 Å from the guest), Ta (3.4 Å from the guest). An atom of Ta (2.4 Å from the guest) lies off the sites, 2.07 Å from an atom of N."}}, "hops": [{"from": "A", "to": "B", "in which": "an atom of Ta moves 1.57 Å", "top, eV": 2.28}, {"from": "B", "to": "A", "in which": "an atom of Ta moves 1.57 Å", "top, eV": 2.28}, {"from": "A", "to": "A", "in which": "an atom of Ta moves 2.62 Å", "top, eV": 3.02}, {"from": "A", "to": "A", "in which": "the guest moves 3.03 Å", "top, eV": 1.02}]}, "run_times": ["r²SCAN relaxation of the perfect supercell, in our DFT code (128 atoms): 56 s on 16 vCPUs (AMD EPYC).", "r²SCAN single points at the full cutoff, on the fine mesh with a search for lower electronic states, and on the coarse mesh, in our DFT code, 7 runs (127 to 128 atoms): 532 to 4,183 s each on 16 vCPUs (AMD EPYC).", "single points in PBEsol, RPBE, optB86b-vdW, in our DFT code, 4 runs (127 to 128 atoms): 117 to 5,351 s each on 8 vCPUs (AMD EPYC, Intel Xeon).", "relaxations of a reference crystal or molecule in each functional, in our DFT code, 8 runs (1 to 2 atoms): 5 to 23 s each on 8 vCPUs (AMD EPYC).", "a search for forms and paths with the learned potential PET-MAD-S 1.6, which only proposes structures (127 atoms): 1,128 s on 8 vCPUs (AMD EPYC).", "relaxations with a learned potential, and not DFT (127 atoms): 6 s on one shared H100.", "a stretch of the search for the lowest path, which is many r²SCAN relaxations and elastic bands, in our DFT code (127 atoms): 2,266 s on 16 vCPUs (AMD EPYC).", "single points in HSE06, in our DFT code (127 atoms): 101 s on one H200.", "a search for single sites' forms with the learned potential PET-OMat-S 1.0, which only proposes structures, 2 runs (127 to 128 atoms): 64 to 508 s each on 4 vCPUs (AMD EPYC).", "r²SCAN relaxations of one site, in our DFT code, 2 runs (127 to 128 atoms): 55 to 99 s each on 8 vCPUs (AMD EPYC)."]}